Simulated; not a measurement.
{"formula": "Rb2SnTe5", "space_group": "I4/mcm", "property": "Mössbauer parameters", "of": {"nucleus": "119Sn"}, "method": {"name": "r²SCAN+rVV10", "program": "dft", "known_error": "In our tests its isomer shifts missed 27 measured ones by 0.12 mm/s on average, and its splittings were typically a quarter off, and too large for tin(II)."}, "notes": ["The parameters are for atoms at rest. Velocities are for the γ ray of 23.87 keV. The splitting has the sign of eQVzz, for the excited level's tabulated quadrupole moment Q of −132 mb (Stone, IAEA, INDC(NDS)-0833, 2021).", "The isomer shift is against CaSnO₃ or SnO₂, from the density at the nucleus by a straight line that is fitted to the measured shifts of 27 sites. How well it ranks similar crystals hasn't been tested.", "Spin–orbit coupling is left out, which can move the gradients at and beside Sn and Te. In our tests it moved some heavy elements' by next to nothing, and Bi's in Bi₂Se₃ by over half.", "The remaining notes are on the crystal's structure and ground state.", "Without spin–orbit coupling, a narrow gap in r²SCAN+rVV10 of a compound of Sb, Te, Hg or Tl can be too wide as well as too narrow."], "values": {"sites": {"Sn": {"isomer_shift_mm_per_s": 1.85, "quadrupole_splitting_mm_per_s": 0.29, "Vzz_1e21_V_per_m2": -3.51, "asymmetry": 0.01, "Vzz_axis": "along c"}}}, "structure": {"cell": {"a": 8.676, "c": 15.517}, "sites": [["Rb", "4a", 0, 0, 0.25], ["Rb", "4c", 0, 0, 0], ["Sn", "4b", 0, 0.5, 0.25], ["Te", "4d", 0, 0.5, 0], ["Te", "16l", 0.1769, 0.6769, 0.1369]], "relaxed_in": "r²SCAN+rVV10", "starting_structure": "a calculated one from the Materials Project"}, "ground_state": {"method": "r²SCAN+rVV10", "program": "dft", "energy_above_hull_meV_per_atom": 0, "magnetic_order": "none"}, "notes_on_the_results": {"notes": ["By Löwdin's projections, Sn's valence shell holds 1.39 s and 2.27 p electrons, of which the p orbital along the axis of Vzz holds 0.76 electrons, and the two across it 0.76 each on average. These counts move charge from anions to cations, so they compare only between sites with like neighbours, and to about 0.03 electron. In our tests an imbalance of under 0.2 electron followed the gradient poorly. In a few test crystals an s electron was worth about +3.6 mm/s of shift, and a p electron −0.4.", "The remaining notes are on the crystal's structure and ground state.", "The crystal's relaxation began in space group I4cm with 16 atoms in the primitive cell, and ended within 0.03 Å of the higher symmetry of space group I4/mcm."]}, "run_times": {"this_property": ["r²SCAN+rVV10 single point with electric field gradients (16 atoms, 75 k-points): 50 s on 4 vCPUs (AMD EPYC).", "r²SCAN+rVV10 single point (16 atoms, 75 k-points): 67 s on 4 vCPUs (AMD EPYC).", "Together these used 7.8 vCPU-minutes."]}}